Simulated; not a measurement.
{"formula": "BaLaCuSe2S", "space_group": "Cmcm", "property": "Seebeck coefficient against doping and temperature", "of": {"carriers": "holes"}, "method": {"name": "Boltzmann equation at a constant relaxation time, on r²SCAN's bands with spin–orbit coupling and without rVV10", "program": "The DFT code and BoltzTraP2 26.3.1", "known_error": "In our only tests with gaps over 1 eV in r²SCAN, on three oxides and TiCoSb, whose gaps reach 2.2 eV, it fell short of all 14 measured coefficients, typically by a third. Our checks add no k-points between the lines that a note describes, so a value can occasionally be off by several times what they show, above all where many bands cross near an edge, as in a supercell."}, "notes": ["Each mass is that of one parabolic band with as many holes and the same conductivity or Seebeck coefficient.", "The values without an axis are for grains of all orientations side by side.", "While one sign of carrier conducts, the coefficient depends on how the relaxation time changes with energy, and not on its length. The second set of values has scattering in proportion to the density of states, which in doped crystals missed measurements by more, nearly always falling short, and sometimes had the wrong sign.", "Doping only moves the Fermi level in the static crystal's bands, which is crude at 10²¹ per cm³. Phonon drag and polarons are left out, and whether the crystal can be so doped or so heated isn't calculated.", "The remaining notes are on the crystal's structure and ground state.", "r²SCAN+rVV10 puts Cu's and Ag's filled d levels too high, so such a compound's gap is typically 0.6 to 1.1 eV too narrow, and can close."], "structure": {"cell": {"a": 4.225, "b": 13.765, "c": 10.831}, "sites": [["Ba", "4c", 0, 0.2652, 0.25], ["La", "4a", 0, 0, 0], ["Cu", "4c", 0, 0.5321, 0.25], ["Se", "8f", 0, 0.3573, 0.5712], ["S", "4c", 0, 0.9379, 0.25]], "relaxed_in": "r²SCAN+rVV10", "starting_structure": "a calculated one from the Open Quantum Materials Database"}, "values": {"net_doping_per_cm3": [1e+18, 1e+19, 1e+20, 1e+21], "seebeck_coefficient_microvolt_per_K": {"300 K": [538, 344, 178, 76], "600 K": [678, 480, 290, 137], "900 K": [748, 554, 359, 181]}, "seebeck_coefficient_with_scattering_by_density_of_states_microvolt_per_K": {"300 K": [435, 242, 85, 17], "600 K": [565, 368, 181, 47], "900 K": [620, 446, 253, 87]}, "seebeck_coefficient_by_axis_microvolt_per_K": {"a": {"300 K": [524, 331, 172, 83], "600 K": [678, 481, 293, 142], "900 K": [752, 559, 364, 187]}, "b": {"300 K": [556, 362, 191, 74], "600 K": [680, 482, 290, 122], "900 K": [734, 539, 342, 156]}, "c": {"300 K": [540, 345, 168, 52], "600 K": [671, 474, 284, 158], "900 K": [768, 576, 382, 219]}}, "conductivity_over_relaxation_time_1e18_per_ohm_m_s": {"300 K": [0.023, 0.23, 2.0, 14], "600 K": [0.016, 0.16, 1.5, 12], "900 K": [0.012, 0.12, 1.2, 9.9]}, "conductivity_over_relaxation_time_by_axis_1e18_per_ohm_m_s": {"a": {"300 K": [0.034, 0.33, 2.8, 19], "600 K": [0.023, 0.22, 2.1, 17], "900 K": [0.017, 0.17, 1.7, 14]}, "b": {"300 K": [0.024, 0.24, 2.2, 17], "600 K": [0.018, 0.18, 1.8, 14], "900 K": [0.013, 0.13, 1.3, 11]}, "c": {"300 K": [0.011, 0.11, 1.0, 4.8], "600 K": [0.0074, 0.073, 0.69, 4.9], "900 K": [0.0057, 0.056, 0.55, 4.8]}}, "undoped_seebeck_coefficient_microvolt_per_K": {"900 K": -489}, "undoped_seebeck_coefficient_with_scattering_by_density_of_states_microvolt_per_K": {"900 K": -775}, "undoped_seebeck_coefficient_by_axis_microvolt_per_K": {"a": {"900 K": -513}, "b": {"900 K": -406}, "c": {"900 K": -556}}, "undoped_conductivity_over_relaxation_time_1e18_per_ohm_m_s": {"900 K": 0.0014}, "undoped_conductivity_over_relaxation_time_by_axis_1e18_per_ohm_m_s": {"a": {"900 K": 0.0021}, "b": {"900 K": 0.0013}, "c": {"900 K": 0.0008}}, "undoped_carriers_of_each_sign_per_cm3": {"900 K": 2.4e+16}, "fermi_level_below_the_valence_band_top_eV": {"300 K": [-0.09, -0.03, 0.04, 0.17], "600 K": [-0.26, -0.14, -0.02, 0.14], "900 K": [-0.47, -0.29, -0.11, 0.09]}, "conductivity_mass_in_electron_masses": {"300 K": [1.2, 1.2, 1.4, 2.1], "600 K": [1.8, 1.8, 1.8, 2.4], "900 K": [2.4, 2.4, 2.4, 2.9]}, "seebeck_mass_in_electron_masses": {"300 K": [1.4, 1.4, 1.7, 2.6], "600 K": [2.1, 2.1, 2.2, 2.7], "900 K": [2.5, 2.5, 2.5, 2.7]}, "highest_power_factor_over_relaxation_time_1e10_W_per_m_K2_s": {"300 K": 7.9, "600 K": 22, "900 K": 32}, "doping_at_that_power_factor_per_cm3": {"300 K": 1e+21, "600 K": 1e+21, "900 K": 1e+21}, "seebeck_coefficient_at_that_power_factor_microvolt_per_K": {"300 K": 76, "600 K": 137, "900 K": 181}, "with_a_coefficient_of_at_least_100_microvolt_per_K": {"highest_power_factor_over_relaxation_time_1e10_W_per_m_K2_s": {"300 K": 7.5}, "doping_at_that_power_factor_per_cm3": {"300 K": 5e+20}, "seebeck_coefficient_at_that_power_factor_microvolt_per_K": {"300 K": 100}}, "gap_of_these_bands_eV": 1.38}, "ground_state": {"method": "r²SCAN+rVV10", "program": "dft", "energy_above_hull_meV_per_atom": 2, "magnetic_order": "none"}, "notes_on_the_results": {"notes": ["The bands have a gap of 1.38 eV, against a gap of 1.40 eV without spin–orbit coupling. r²SCAN puts empty f bands too low and filled ones too high, so these results would be unreliable if the narrow f bands of La lay near a band edge, which this calculation doesn't tell.", "Within 0.3 eV of their top, the valence bands have maxima at Γ (one valley), at Γ (one valley, 0.05 eV lower), at Γ (one valley, 0.14 eV lower) and at the zone-boundary point k = (0, 0, 0.5) (one valley, 0.19 eV lower). Here k is in the reciprocal axes of the conventional cell. Valleys with a barrier of under 15 meV between them count as one. Where two bands cross, the interpolation can make the crossing look like a valley.", "The sums count the calculated bands' states within 1.2 eV of the band edges, with BoltzTraP2's limit on the Fermi function's argument (fd._FD_XMAX) set to 60. For the second set, our script finds the mean squared velocity at each energy in bins of 0.005 meV, on up to eight randomly shifted k-meshes.", "BoltzTraP2 interpolated the bands from 309 k-points that symmetry leaves distinct, and misses further points near the edges by about 1 meV. The crystal's lattice planes lie up to 10.8 Å apart, so each k-point near a band edge was put on a line of 12 across the zone, at right angles to those planes. As a check, the sums were repeated with lines of half as many, and with a Fourier series that is smoother from one line to the next, each time with other random shifts. That changes the given tables of Seebeck coefficients and conductivities by 3% or less, with a coefficient's size taken as at least 86 μV/K and at most 500.", "At 900 K and light doping, the undoped crystal's own electrons and holes shrink the second set's values. Those values then hang on the gap.", "The undoped values hang on the gap, and the coefficient above all on the assumption that electrons and holes have the same relaxation time. At 900 K they hold only for a perfect crystal, since a real one's defects can outnumber so few carriers. At 300 and 600 K so few carriers cross the gap that they aren't given.", "The highest power factor is sought among the dopings of 10¹⁷ to 10²¹ per cm³ that give the coefficient the carriers' own sign, and leave the Fermi level within 0.5 eV of the gap. At 300, 600 and 900 K it is still rising at one of those limits. At 300 K its coefficient is under 100 μV/K in size, so the carriers' own conduction of heat would leave a poor thermoelectric."]}, "run_times": {"this_property": ["r²SCAN single point, 2 runs (12 atoms): 15 s (48 k-points) and 35 s (144 k-points) on 4 vCPUs (AMD EPYC).", "r²SCAN single point with band energies, 2 runs (12 atoms, 48 k-points): 10 s (bands at 8 k-points) and 23 s (bands at 52 k-points) on 4 vCPUs (AMD EPYC).", "r²SCAN+SOC single point with band energies, 3 runs (12 atoms, 48 k-points): from 43 s (bands at 34 k-points) to 83 s (bands at 89 k-points) on 16 vCPUs (Intel Xeon), summing to 3.0 min.", "r²SCAN+SOC single point with band energies (12 atoms, 48 k-points, bands at 170 k-points): 3.0 min on 16 vCPUs (Intel Xeon).", "BoltzTraP2, band interpolation and Boltzmann transport, 3 runs (12 atoms, 13 bands): from 9 s (309 irreducible k-points) to 10 s (205 irreducible k-points) on 4 vCPUs (Intel Xeon), summing to 29 s.", "BoltzTraP2, band interpolation and search for valleys (12 atoms, 13 bands, 145 irreducible k-points): 3 s on 4 vCPUs (AMD EPYC).", "Together these used 1.7 vCPU-hours."]}}